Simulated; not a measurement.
{"subject": "Diffusion of one Au adatom on bare MgO(100)", "series": ["Adatoms on bare MgO(100), in which the adatom changes", "Au adatoms on bare faces of compounds and semiconductors, in which the substrate changes"], "substrate": "The cell has Mg₄₈O₄₈ and one adatom, in 11.87 × 11.87 Å at 90°, and is 19.7 Å high. The slab was cut from the bulk crystal, with 3 planes, of which the lowest is held. Its back is bare. Its lattice constants are r²SCAN+rVV10's. The clean slab was relaxed in each semilocal method, also from one random shake, which found nothing lower by over 0.02 eV.", "method": {"r²SCAN+rVV10": "Plane-wave PAW in the DFT code, with a cutoff of 570 eV (the middle of a smooth one), 2 × 2 k-points shifted off Γ, Gaussian smearing of 0.01 eV extrapolated to zero, and a dipole correction. Spin is collinear, with a free moment. Each site and saddle is converged to 0.03 eV/Å on DFT's own forces, and each saddle's DFT curvature along its path is negative or nearly zero, unless a doubt says otherwise. Forces had an SCF tolerance of 1e-6 eV an atom, which is looser than the default. Each energy had the default, and the program's search for lower electronic states.", "rev-vdW-DF2": "Converged in the same way in the same cell, with a cutoff of 510 eV. Its points began at r²SCAN+rVV10's, and it had no search of its own for other sites or paths.", "PBEsol": "Converged in the same way in the same cell, with a cutoff of 510 eV. Its points began at r²SCAN+rVV10's, and it had no search of its own for other sites or paths.", "HSE06+D3(BJ)": "Single points on r²SCAN+rVV10's structures, at 510 eV, with the search for lower electronic states. D3 has its published weights, under which its coefficients can jump along a path, so the barriers are HSE06's without it. Only each route's highest saddle was repeated.", "search": "The learned potential PET-MAD-S v1.6.0 and then PET-OMat-S v1.0.0, corrected to this case's 17 r²SCAN+rVV10 points, proposed the structures. From 6 unlike places it found 1 site and traced 1 path between sites. Exchange with the surface's atoms isn't covered. Every energy here is DFT's, but which sites a saddle joins, and the stability of each point in other directions, rest on that corrected potential. Routes that stop at a minimum beneath the surface weren't sought.", "left_out": "The energies have no zero-point or thermal part, and no spin–orbit coupling. The cell is neutral, and the surface has no defects but those named."}, "known_errors": ["Against 87 measured barriers on flat faces, mostly of metals, r²SCAN+rVV10's median error is 26% (0.08 eV), more often too high than too low, which misses our mark of 20%. Between cases that share an adatom or a substrate and differ by over 0.1 eV, it has the right order in 169 of 186 pairs, with a mean error of 47% of the mean difference. The measurements have errors too, and those of different laboratories sometimes differ severalfold. Only 9 of them aren't on metals (Ge(001), Si(001), TiO2(110), graphene), and there the median error is 31% (0.09 eV), or 26% in PBEsol.", "Against 26 measured adsorption energies of metal atoms, nearly all on metals, r²SCAN+rVV10's median error is 26% (0.53 eV; always guessing the measured median gives 15%), and it binds too strongly in 21. That misses our mark of 10%.", "A harder search from other starts, begun on another potential, was made for 19 random cases of this sort (4 slower ones, on the less symmetric faces above all, had not ended, and may do worse). It changed 1 of 18 barriers by over 0.03 eV (+0.12 eV), and 3 more had a value in only one of the searches. Rearranged structures are only met by chance, and it met one over 0.1 eV below the usual search's lowest in 4 of those cases. In one its lowest site was 0.1 eV (3%) lower.", "Thicker or wider slabs of this sort weren't tried with an adatom."], "meanings": "An adsorption energy is from the clean slab and the free atom, and is negative where the atom binds. A barrier for hopping is the highest saddle on the lowest route that was found from the adatom's lowest site to a copy of it, less that site's energy. A structure counts as rearranged, and not as a site, if an atom of the slab has left its place, or if the adatom lies over 2 Å below where it would touch the slab from above (by covalent radii).", "energies_eV": {"barrier for hopping, in the easiest direction": {"r²SCAN+rVV10": 0.378, "rev-vdW-DF2": 0.263, "PBEsol": 0.308, "HSE06": 0.317}, "adsorption energy": {"r²SCAN+rVV10": -1.343, "rev-vdW-DF2": -1.077, "PBEsol": -1.176, "HSE06+D3(BJ)": -1.156}}, "agreement_between_methods": ["The barrier for hopping spans 0.115 eV among these 4 methods, or 36% of their mean size.", "The adsorption energy spans 0.266 eV among these 4 methods, or 22% of their mean size.", "They agree on the sign of each energy that more than one of them gives."], "rates_per_second": {"about": "At 25, 100, 250 and 400 °C, for crossing one copy of that saddle from the site that its barrier counts from, by transition-state theory with no tunnelling or recrossing. Every method takes r²SCAN+rVV10's prefactors, which treat the adatom alone, on a held slab, as a quantum harmonic oscillator. The prefactors haven't been checked against measurements, and an error of 0.1 eV in a barrier changes a rate 49-fold at 25 °C and 5.6-fold at 400 °C.", "hopping, in the easiest direction": {"prefactor": "5.9e11, 5.9e11, 5.9e11, 5.9e11 (from vibrations of 0.7, 0.7 and 3.0 THz at the site, and 1.1 and 2.1 THz across the saddle)", "r²SCAN+rVV10": "2.4e5, 4.6e6, 1.3e8, 8.7e8", "rev-vdW-DF2": "2.1e7, 1.6e8, 1.7e9, 6.3e9", "PBEsol": "3.7e6, 4.1e7, 6.3e8, 2.9e9", "HSE06": "2.6e6, 3.1e7, 5.2e8, 2.5e9", "fastest_over_slowest": "88, 36, 13, 7.3"}}, "routes_in_r²SCAN+rVV10": {"barrier for hopping, in the easiest direction": "Routes of this height span the whole plane. On the corrected potential one of them has 1 move, of 3.0 Å, and advances by (-3.0, 0.0) Å."}, "sites_and_saddles_in_r²SCAN+rVV10": {"lowest site": {"nearest_neighbours_A": "1 O at 2.20, 4 Mg at 3.07", "height_over_the_clean_slab's_outermost_atom_A": 2.18, "most_displaced_atom_of_the_slab": "Mg, by 0.05 Å", "adatom's_Bader_charge_e": -0.31, "adatom's_Hirshfeld_moment_muB": 0.72, "cell's_moment_muB": 1.0, "highest_filled_and_lowest_empty_level_at_the_sampled_k_points_from_the_vacuum_eV": {"r²SCAN+rVV10": [-5.02, -3.44], "HSE06+D3(BJ)": [-5.05, -2.98]}, "atoms_around_the_adatom_A": "Au 0.00 0.00 0.00; O 0.00 0.00 -2.20; Mg -1.52 1.52 -2.19; Mg -1.52 -1.52 -2.19; Mg 1.52 -1.52 -2.19; Mg 1.52 1.52 -2.19; O -2.97 0.00 -2.18; O 0.00 -2.97 -2.18; O 0.00 2.97 -2.18; O 2.97 0.00 -2.18"}, "saddle of the hop": {"energy_over_the_lowest_site_eV": 0.378, "nearest_neighbours_A": "2 O at 2.71, 1 Mg at 2.75, 1 Mg at 2.76", "height_over_the_clean_slab's_outermost_atom_A": 2.26, "most_displaced_atom_of_the_slab": "Mg, by 0.05 Å", "adatom's_Bader_charge_e": -0.28, "adatom's_Hirshfeld_moment_muB": 0.67, "cell's_moment_muB": 1.0, "highest_filled_and_lowest_empty_level_at_the_sampled_k_points_from_the_vacuum_eV": {"r²SCAN+rVV10": [-5.15, -4.13], "HSE06+D3(BJ)": [-5.22, -3.67]}, "adatom's_rough_share_of_the_motion_along_the_path": 0.96, "atoms_around_the_adatom_A": "Au 0.00 0.00 0.00; O 0.00 1.49 -2.26; O 0.00 -1.50 -2.26; Mg 1.53 0.00 -2.29; Mg -1.53 0.00 -2.29; O 2.97 1.48 -2.27; O -2.98 1.48 -2.27; O 2.97 -1.49 -2.27; O -2.98 -1.49 -2.27; Mg 1.49 2.97 -2.29; Mg -1.50 2.97 -2.29; Mg 1.49 -2.98 -2.29; Mg -1.50 -2.98 -2.29"}}, "clean_surface": {"band_edges_on_a_Γ_centred_2x2_mesh_from_the_vacuum_eV": {"r²SCAN+rVV10": [-5.46, -1.36], "HSE06+D3(BJ)": [-6.11, -1.22]}, "the_same_at_the_k_points_of_the_adatom's_runs,_which_can_miss_the_edges": {"r²SCAN+rVV10": [-5.54, -1.15], "HSE06+D3(BJ)": [-6.19, -1.01]}}, "free_atom": {"moment_muB": {"r²SCAN+rVV10": 1.0, "rev-vdW-DF2": 1.0, "PBEsol": 1.0, "HSE06+D3(BJ)": 1.0}}, "run_times": ["r²SCAN+rVV10 relaxation of a clean slab (96 atoms): 101 s on 16 vCPUs (AMD EPYC).", "search for sites and paths on the learned potential PET-MAD-S v1.6.0 (97 atoms): 77 s on 8 vCPUs (AMD EPYC).", "r²SCAN+rVV10 single points that steer the search in the DFT code, 4 runs (97 atoms): 83 to 330 s each on 16 vCPUs (AMD EPYC, AMD EPYC 9755, Intel Xeon).", "search for sites and paths on the learned potential PET-OMat-S v1.0.0, corrected to the DFT points so far, 3 runs (97 atoms): 71 to 174 s each on 8 vCPUs (AMD EPYC).", "r²SCAN+rVV10 points that settle a minimum, and its search for lower states, in the DFT code (97 atoms): 485 s on 16 vCPUs (Intel Xeon).", "r²SCAN+rVV10 points that settle a saddle, and its search for lower states, in the DFT code (97 atoms): 479 s on 16 vCPUs (AMD EPYC).", "r²SCAN+rVV10 single point of a clean slab, with the search for lower states, in the DFT code (96 atoms): 78 s on 16 vCPUs (AMD EPYC).", "r²SCAN+rVV10 states of a free atom in the DFT code (1 atoms): 41 s on 8 vCPUs (AMD EPYC).", "r²SCAN+rVV10 single point of a clean slab, for its band edges, in the DFT code (96 atoms): 11 s on one H200.", "r²SCAN+rVV10 single points for the adatom's vibrations in the DFT code, 2 runs (97 atoms): 520 to 568 s each on 16 vCPUs (AMD EPYC 9755, Intel Xeon).", "rev-vdW-DF2 relaxation of a clean slab, 2 runs (96 atoms): 23 to 86 s each on 16 vCPUs (AMD EPYC).", "rev-vdW-DF2 single point of a clean slab, with the search for lower states, in the DFT code (96 atoms): 56 s on 16 vCPUs (AMD EPYC).", "rev-vdW-DF2 states of a free atom in the DFT code (1 atoms): 26 s on 8 vCPUs (AMD EPYC).", "rev-vdW-DF2 points that settle a minimum, and its search for lower states, in the DFT code (97 atoms): 161 s on 16 vCPUs (AMD EPYC).", "rev-vdW-DF2 points that settle a saddle, and its search for lower states, in the DFT code (97 atoms): 539 s on 16 vCPUs (Intel Xeon).", "PBEsol relaxation of a clean slab, 2 runs (96 atoms): 11 to 59 s each on 16 vCPUs (AMD EPYC).", "PBEsol single point of a clean slab, with the search for lower states, in the DFT code (96 atoms): 64 s on 16 vCPUs (AMD EPYC).", "PBEsol states of a free atom in the DFT code (1 atoms): 11 s on 8 vCPUs (AMD EPYC).", "PBEsol points that settle a minimum, and its search for lower states, in the DFT code (97 atoms): 295 s on 16 vCPUs (AMD EPYC).", "PBEsol points that settle a saddle, and its search for lower states, in the DFT code (97 atoms): 677 s on 16 vCPUs (Intel Xeon).", "HSE06+D3(BJ) single point of a clean slab, with the search for lower states, in the DFT code (96 atoms): 37 s on one H200.", "HSE06+D3(BJ) states of a free atom in the DFT code (1 atoms): 36 s on 8 vCPUs (AMD EPYC).", "HSE06+D3(BJ) single point of a clean slab, for its band edges, in the DFT code (96 atoms): 11 s on one H200.", "HSE06+D3(BJ) single points, with the search for lower states, in the DFT code (97 atoms): 75 s on one H100."]}